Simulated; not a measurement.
{"property": "adsorption energy", "adsorbate": "SiH3(NMe2)", "adsorbate_name": "(dimethylamino)silane", "adsorbate_formula": "C2H9NSi", "surface": "bare Pt(111)", "series": ["Adsorption of the dimethylaminosilanes on bare Pt(111), changing the number of amino groups", "Adsorption of the monoaminosilanes on bare Pt(111), changing the amino group", "Adsorption of SiH3(NMe2) on the close-packed faces of bare metals, changing the metal"], "definition": "The energy of the slab with one adsorbate, less those of the relaxed clean slab and the free adsorbate, so that a negative one means binding. It has no zero-point, thermal or spin–orbit term.", "method": "Plane-wave PAW DFT, with a dipole correction and Gaussian smearing of 0.2 eV, extrapolated to none. r²SCAN+rVV10 relaxed the slabs at a cutoff of 570 eV with a Γ-centred 3×3 mesh. rev-vdW-DF2 and vdW-DF2 each relaxed the lowest structure and its references again, with no search of its own (so a looser form may be lower in it) and with the slab scaled to its own lattice, at 510 eV (570 for vdW-DF2). The free adsorbate is in a box, at Γ with 0.01 eV of smearing, relaxed from a conformer that the learned potential OrbMol chose. The DFT code's cutoffs are the middle of a smooth edge, and its single points have its search for lower electronic states. The slab's runs have no spin.", "slab": "The slab was cut from the bulk crystal, with 4 atomic layers. The lowest 2 are held at the bulk's places. Its cell has 64 Pt, and one adsorbate on one side, which is 0.94 per nm².", "search": "The learned potential PET-MAD with D3 and another learned potential proposed poses from 240 starts and 48 further moves. DFT took a few steps in 9 trials, and went on to relax 5. The search was for the whole molecule, and didn't look for its reactions, whose products may lie much lower. Starts were put in contact, so a barrier may lie between the gas and a structure here.", "known_errors": "Against 21 measured energies of atoms, CH₃, CO and NO on late transition metals, most at a higher coverage than ours, r²SCAN+rVV10 failed our check. It missed them by 0.55 eV on average (23% of their mean), always binding too strongly, and changes between like cases by 0.14 eV (38%). The other methods' errors in the energies were 20% in rev-vdW-DF2, 8% in vdW-DF2 and 8% in RPBE. For CO and NO alone r²SCAN+rVV10's error was 51%, and it put CO on another site on 4 of 5 metals where it is measured on top. None of those adsorbates had Si. Against the RPA on its own structures, on Cu, Ru, Mo and TiN, r²SCAN+rVV10 bound molecules more strongly by 0.42 eV on average (44%, in 38 cases), and atoms and radicals by 0.45 eV (12%, in 17). rev-vdW-DF2 did so by 21% and 13%. In 70 random cases, two searches that were at least as thorough as this one differed by over 0.05 eV in five (by up to 1.2 eV, or about 50%), and in a sixth only one of them found a minimum with the molecule whole. So a lower structure is missed in a few per cent or more. In 25 cases, 1.3 to 2 times the area moved the energy by 0.02 eV on average (1%), and 0.19 at most. On ten metallic faces two more held layers moved CO's and O's energies by 0.06 eV on average (2%), and by 0.13 at most.", "notes": ["The energies here count from the unsheared slab, with the crystal's own stacking."], "outcome": "No start stayed whole when DFT relaxed it, even one that began with no bond to the surface, so there is no value for the whole adsorbate. The rest is for the lowest product of those starts or of the same at other sites, which needn't be the lowest that there is.", "energy_of_that_product_eV": {"r²SCAN+rVV10": -4.58, "rev-vdW-DF2": -4.0, "vdW-DF2": -2.46}, "agreement": "The 3 functionals agree on the sign. They span 2.12 eV, or 46% of r²SCAN+rVV10's value.", "in_r²SCAN+rVV10": {"geometry": {"about": "A bond here is a distance within 0.4 Å of the sum of two covalent radii, or 0.3 Å with H.", "binding": "It is split into C2H6NSi (bonded to the surface's Pt) and 3 × H (bonded to the surface's Pt). Within the adsorbate 3 Si–H bonds opened.", "bonds_to_the_surface": {"adsorbate Si (which had bonds to 3 H and 1 N) to surface Pt": {"ang": [2.25, 2.3, 2.3], "bond_index_ICOBI": [0.64, 0.56, 0.56]}, "adsorbate H (which had bonds to 1 Si) to surface Pt": {"ang": [1.84, 1.84, 1.85, 1.85, 1.85, 1.85, 1.86, 1.86, 1.86], "bond_index_ICOBI": [0.24, 0.23, 0.23, 0.23, 0.23, 0.23, 0.23, 0.22, 0.23]}}, "height_of_its_lowest_Si_over_the_outermost_Pt_ang": 1.64, "its_most_changed_bonds_free_and_adsorbed_ang": {"Si–N": [[1.717, 1.675]]}, "largest_move_in_the_slab_but_for_H_ang": {"Pt": 0.14}, "shortest_distance_to_its_periodic_images_ang": 4.78}, "rVV10's_term_within_the_whole_eV": -0.47, "bader_charges_e": {"net_on_the_adsorbate's_atoms": 1.53, "at_its_closest_bonds_before_and_after": {"adsorbate Si (which had bonds to 3 H and 1 N)": [2.9, 2.4], "adsorbate H (which had bonds to 1 Si)": [-0.7, -0.06], "surface Pt": [-0.05, -0.56]}}, "dipole_of_the_free_adsorbate_debye": 1.03, "work_function_clean_and_covered_eV": [5.82, 4.56], "d_band_centre_of_the_clean_site_from_the_fermi_level_eV": {"Pt": -2.36}, "other_relaxed_structures": [{"binding": "It is split into C2H6NSi (bonded to the surface's Pt) and 3 × H (bonded to the surface's Pt). Within the adsorbate 3 Si–H bonds opened.", "energy_from_the_same_zero_eV": -4.44}], "structure": {"about": "In Å, from the slab's nearest atom, with z along the outward normal.", "cell_ang": [[11.102, 0.0, 0.0], [-5.551, 9.615, 0.0], [0.0, 0.0, 28.0]], "adsorbate": ["Si -2.69 -1.67 1.64", "H -5.62 -3.28 0.93", "H 1.39 -0.82 0.88", "H -2.79 1.66 0.93", "C -3.75 -1.09 4.09", "N -2.66 -1.67 3.31", "C -1.56 -2.22 4.08", "H -3.38 -0.27 4.71", "H -4.20 -1.84 4.74", "H -4.52 -0.70 3.43", "H -1.10 -1.44 4.70", "H -1.92 -3.02 4.74", "H -0.80 -2.63 3.41"], "nearest_atoms_of_the_slab": ["Pt 0.00 0.00 0.00", "Pt -5.57 -4.88 0.01", "Pt 2.79 0.00 0.01", "Pt -1.37 2.41 0.01", "Pt -4.21 -2.44 0.09", "Pt -2.81 0.01 0.08", "Pt -4.22 2.41 0.02", "Pt -6.98 -2.42 0.01", "Pt 1.39 -2.48 0.01", "Pt -1.33 -2.50 0.04", "Pt -2.80 4.78 -0.05", "Pt 1.38 2.40 -0.04", "Pt -2.76 -4.88 -0.04", "Pt -5.62 0.01 -0.06", "Pt 2.76 -1.63 -2.30", "Pt -0.03 -1.63 -2.30", "Pt 1.36 0.77 -2.32", "Pt -2.79 3.17 -2.31", "Pt -6.95 -4.03 -2.31", "Pt -4.18 -4.02 -2.29", "Pt -1.41 0.76 -2.29", "Pt -4.17 0.77 -2.30", "Pt -5.56 -1.63 -2.30"]}}, "as_the_other_functionals_relaxed_it": {"rev-vdW-DF2": {"lattice_longer_by_percent": 0.7, "bond_from_its_Si_to_Pt_ang": 2.27}, "vdW-DF2": {"lattice_longer_by_percent": 4.9, "bond_from_its_Si_to_Pt_ang": 2.31}}, "orbital_levels_from_the_vacuum_eV": {"about": "An empty level within 1.2 eV of the vacuum is left out.", "r²SCAN+rVV10": {"free_adsorbate": {"highest_filled": -5.36}}}, "runs_below": "They are those on the slab with its adsorbate, and any that ran out of memory. The references' had like inputs, and are left out with their warnings. The first steps were stopped after six on purpose, which the DFT code can call a failure.", "run_times": ["relaxations with a learned potential, and not DFT (77 atoms): 23 s on one shared H100.", "search for poses with the learned potential PET-MAD-S 1.6.0 and D3 (77 atoms): 1,098 s on 16 vCPUs (AMD EPYC).", "r²SCAN+rVV10 first steps from several poses in the DFT code, 3 runs (77 atoms): 501 to 1,727 s each on 8 vCPUs (AMD EPYC).", "r²SCAN+rVV10 relaxation, 5 runs (77 atoms): 284 to 2,327 s each on 8 vCPUs (AMD EPYC).", "r²SCAN+rVV10 single point, 2 runs (77 atoms): 537 to 1,082 s each on 8 vCPUs (AMD EPYC).", "rev-vdW-DF2 relaxation (77 atoms): 1,013 s on 8 vCPUs (AMD EPYC).", "rev-vdW-DF2 single point (77 atoms): 169 s on 8 vCPUs (AMD EPYC).", "vdW-DF2 relaxation (77 atoms): 1,384 s on 8 vCPUs (AMD EPYC).", "vdW-DF2 single point (77 atoms): 123 s on 16 vCPUs (AMD EPYC)."]}